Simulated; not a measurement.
{"formula": "Na3Sb", "space_group": "Fm-3m", "property": "Seebeck coefficient against doping and temperature", "of": {"carriers": "electrons"}, "method": {"name": "Boltzmann equation at a constant relaxation time, on r²SCAN's bands with spin–orbit coupling and without rVV10", "program": "The DFT code and BoltzTraP2 26.3.1", "known_error": "In our only tests with gaps over 1 eV in r²SCAN, on three oxides and TiCoSb, whose gaps reach 2.2 eV, it fell short of all 14 measured coefficients, typically by a third."}, "notes": ["BoltzTraP2 interpolated the bands from 92 k-points that symmetry leaves distinct, and misses further points near the edges by about 1 meV.", "Each mass is that of one parabolic band with as many electrons and the same conductivity or Seebeck coefficient. Those are of the electrons alone, and count the undoped crystal's own among them.", "While one sign of carrier conducts, the coefficient depends on how the relaxation time changes with energy, and not on its length. The second set of values has scattering in proportion to the density of states, which in doped crystals missed measurements by more, nearly always falling short, and sometimes had the wrong sign.", "The highest power factor is sought among the dopings of 10¹⁷ to 10²¹ per cm³ that give the coefficient the carriers' own sign, and leave the Fermi level within 0.5 eV of the gap.", "Doping only moves the Fermi level in the static crystal's bands, which is crude at 10²¹ per cm³. Phonon drag and polarons are left out, and whether the crystal can be so doped or so heated isn't calculated.", "The remaining notes are on the crystal's structure and ground state.", "Without spin–orbit coupling, a narrow gap in r²SCAN+rVV10 of a compound of Sb, Te, Hg or Tl can be too wide as well as too narrow.", "With spin–orbit coupling a gap in r²SCAN+rVV10 is usually too narrow, so it needn't be nearer the real one than the gap without."], "caution": "Some of these results are doubtful; see the notes after them.", "structure": {"cell": {"a": 7.427}, "sites": [["Na", "4a", 0, 0, 0], ["Na", "8c", 0.25, 0.25, 0.25], ["Sb", "4b", 0.5, 0.5, 0.5]], "relaxed_in": "r²SCAN+rVV10", "starting_structure": "a calculated one from the Materials Cloud three-dimensional crystals database, as copied in the data set Massive Atomic Diversity"}, "values": {"net_doping_per_cm3": [1e+18, 1e+19, 1e+20, 1e+21], "seebeck_coefficient_microvolt_per_K": {"300 K": [-429, -240, -87, -24], "600 K": [-526, -330, -152, -48], "900 K": [-567, -386, -199, -71]}, "seebeck_coefficient_with_scattering_by_density_of_states_microvolt_per_K": {"300 K": [-323, -164, -55, -9], "600 K": [-454, -264, -104, -20], "900 K": [-512, -322, -144, -32]}, "conductivity_over_relaxation_time_1e18_per_ohm_m_s": {"300 K": [0.11, 1.1, 10, 76], "600 K": [0.1, 1.0, 9.7, 76], "900 K": [0.1, 0.96, 9.3, 75]}, "undoped_seebeck_coefficient_microvolt_per_K": {"600 K": -585, "900 K": -408}, "undoped_seebeck_coefficient_with_scattering_by_density_of_states_microvolt_per_K": {"600 K": -850, "900 K": -594}, "undoped_conductivity_over_relaxation_time_1e18_per_ohm_m_s": {"600 K": 0.00043, "900 K": 0.023}, "undoped_carriers_of_each_sign_per_cm3": {"600 K": 3300000000000000.0, "900 K": 1.9e+17}, "fermi_level_above_the_conduction_band_bottom_eV": {"300 K": [-0.05, 0.01, 0.13, 0.48], "600 K": [-0.17, -0.05, 0.1, 0.48], "900 K": [-0.32, -0.14, 0.07, 0.46]}, "conductivity_mass_in_electron_masses": {"300 K": [0.25, 0.26, 0.28, 0.37], "600 K": [0.27, 0.28, 0.29, 0.37], "900 K": [0.29, 0.29, 0.3, 0.37]}, "seebeck_mass_in_electron_masses": {"300 K": [0.61, 0.62, 0.66, 0.79], "600 K": [0.65, 0.65, 0.67, 0.8], "900 K": [0.67, 0.67, 0.68, 0.81]}, "highest_power_factor_over_relaxation_time_1e10_W_per_m_K2_s": {"300 K": 8.2, "600 K": 22, "900 K": 41}, "doping_at_that_power_factor_per_cm3": {"300 K": 4e+19, "600 K": 1e+20, "900 K": 3e+20}, "seebeck_coefficient_at_that_power_factor_microvolt_per_K": {"300 K": -132, "600 K": -136, "900 K": -131}, "gap_of_these_bands_eV": 1.03}, "ground_state": {"method": "r²SCAN+rVV10", "program": "dft", "energy_above_hull_meV_per_atom": 15, "magnetic_order": "none"}, "notes_on_the_results": {"notes": ["The undoped crystal's own electrons and holes change the coefficient by 10 μV/K or more up to 10¹⁸ per cm³ at 900 K, and the second set's often at heavier doping and lower temperature too. Those values hang on the gap, and on giving electrons and holes the same relaxation time. r²SCAN usually makes a gap too narrow. HSE06 gives these bands a gap of 0.96 eV.", "The bands have a gap of 1.03 eV, against a gap of 1.20 eV without spin–orbit coupling.", "Within 0.3 eV of their bottom, the conduction bands have minima at Γ (one valley) and at X (3 valleys, 0.02 eV higher). Valleys with a barrier of under 15 meV between them count as one.", "The undoped values hang on the gap, and the coefficient above all on the assumption that electrons and holes have the same relaxation time. At 600 K they hold only for a perfect crystal, since a real one's defects can outnumber so few carriers. At 600 K the coefficient can be tens of μV/K off, since the sums count no state over 18 kT from the Fermi level. At 300 K the gap is too wide for the sums to give them.", "The remaining notes are on the crystal's structure and ground state.", "The crystal lies 15 meV per atom above another structure of this formula, a measured one (COD 1010292) in space group P6_3/mmc."]}, "run_times": {"this_property": ["r²SCAN single point, 2 runs (4 atoms): 4 s (5×5×5 k-mesh) and 6 s (7×7×7 k-mesh) on 4 vCPUs (AMD EPYC).", "r²SCAN single point with band energies, 5 runs (4 atoms, 5×5×5 k-mesh): from 4 s (bands at 12 k-points) to 6 s (bands at 29 k-points) on 4 vCPUs (AMD EPYC), summing to 25 s.", "r²SCAN+SOC single point with band energies, 4 runs (4 atoms, 5×5×5 k-mesh): from 7 s (bands at 7 k-points) to 18 s (bands at 70 k-points) on 4 vCPUs (Intel Xeon), summing to 44 s.", "BoltzTraP2, band interpolation and Boltzmann transport (4 atoms, 4 bands, 92 irreducible k-points): 9 s on 4 vCPUs (AMD EPYC).", "BoltzTraP2, band interpolation and search for valleys (4 atoms, 4 bands, 92 irreducible k-points): 10 s on 4 vCPUs (AMD EPYC).", "Together these used 6.5 vCPU-minutes."]}}